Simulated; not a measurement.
{"series": "The ions of M(N2), in the gas", "what_changes": "the central atom, M", "about": "These values are gathered from the members' own records, and the series may have further members that aren't given here. A pair of members is compared in the methods that have both. The methods disagree on it if two put it in opposite orders, each by more than any stated margin, and it's otherwise too close to tell if one is within that margin. Signs are counted likewise. A percentage is null where the mean size is within the margin. Agreement between methods doesn't show that they're right.", "quantities": [{"quantity": "the vertical ionisation energy, in eV", "methods_and_checks": ["Single points in PySCF, in a triple-zeta basis with diffuse functions (quadruple zeta for CCSD(T)), on ωB97X-D3(BJ) structures, with a shared spin–orbit shift and, unless the value is vertical, zero-point energy. A member may never have been made. The check that follows covers only the members that are marked as within it. On 24 measured vertical ionisation energies of transition metals' compounds (d⁰ and d¹⁰ halides and oxides, metallocenes and two carbonyls), ωB97M-V is off by a mean of 0.22 eV (2.3%), which passes the limit of 5% that was set beforehand, as do its trends."], "members": [{"member": "Mo(N2)", "note": "It's within the check. Mo(N2) has its N2 only loosely held, 4.0 Å from Mo at the nearest, with no true bond.", "ωB97M-V": 6.85, "PBE0-D3(BJ)": 7.14, "r²SCAN-D4": 7.43, "B2GP-PLYP-D3(BJ)": 6.92, "CCSD(T)": 7.04}, {"member": "W(N2)", "note": "The methods disagree on the spin of W(N2): the septet is lower in PBE0-D3(BJ) and r²SCAN-D4, by up to 0.16 eV. The relaxed W(N2) is taken as the quintet in every method. The spin–orbit shift, which is only rough for a transition metal's ions, is 0.39 eV for this value.", "ωB97M-V": 7.13, "PBE0-D3(BJ)": 6.86, "r²SCAN-D4": 6.83, "B2GP-PLYP-D3(BJ)": 7.01, "CCSD(T)": 7.04}, {"member": "Ru(N2)", "ωB97M-V": 7.15, "PBE0-D3(BJ)": 7.29, "r²SCAN-D4": 7.49, "B2GP-PLYP-D3(BJ)": 7.34, "CCSD(T)": 7.17}, {"member": "Rh(N2)", "ωB97M-V": 7.36, "PBE0-D3(BJ)": 7.41, "r²SCAN-D4": 7.54, "B2GP-PLYP-D3(BJ)": 7.51, "CCSD(T)": 7.42}, {"member": "Ir(N2)", "ωB97M-V": 8.14, "PBE0-D3(BJ)": 8.27, "r²SCAN-D4": 8.45, "B2GP-PLYP-D3(BJ)": 8.4, "CCSD(T)": 8.35}, {"member": "Ni(N2)", "note": "ωB97M-V is 0.55 eV from CCSD(T) for this value, so the main value is unsure. CCSD(T) is unsure, since its triples move it by 1.00 eV for this value.", "ωB97M-V": 6.91, "PBE0-D3(BJ)": 7.05, "r²SCAN-D4": 7.67, "B2GP-PLYP-D3(BJ)": 8.15, "CCSD(T)": 7.45}, {"member": "Cu(N2)", "note": "Cu(N2) has its N2 only loosely held, 3.3 Å from Cu at the nearest, with no true bond.", "ωB97M-V": 7.57, "PBE0-D3(BJ)": 7.86, "r²SCAN-D4": 8.14, "B2GP-PLYP-D3(BJ)": 7.71, "CCSD(T)": 7.6}, {"member": "Ag(N2)", "note": "Ag(N2) has its N2 only loosely held, 3.4 Å from Ag at the nearest, with no true bond.", "ωB97M-V": 7.15, "PBE0-D3(BJ)": 7.52, "r²SCAN-D4": 7.68, "B2GP-PLYP-D3(BJ)": 7.45, "CCSD(T)": 7.44}, {"member": "Au(N2)", "note": "Au(N2) has its N2 only loosely held, 3.3 Å from Au at the nearest, with no true bond.", "ωB97M-V": 8.77, "PBE0-D3(BJ)": 9.13, "r²SCAN-D4": 9.43, "B2GP-PLYP-D3(BJ)": 9.11, "CCSD(T)": 9.04}], "agreement": {"margin": 0.05, "all methods": {"on_each_member's_sign": {"agree": 9, "disagree": 0}, "on_each_pair's_order": {"agree": 24, "disagree": 8, "too_close_to_tell": 4}}, "PBE0-D3(BJ) against ωB97M-V": {"on_each_member's_sign": {"agree": 9, "disagree": 0}, "on_each_pair's_order": {"agree": 29, "disagree": 4, "too_close_to_tell": 3}, "mean_difference": 0.167, "mean_absolute_difference_as_percent_of_the_mean_size": 3.0, "mean_absolute_difference_in_changes_between_members_as_percent_of_their_mean_size": 31.8}, "r²SCAN-D4 against ωB97M-V": {"on_each_member's_sign": {"agree": 9, "disagree": 0}, "on_each_pair's_order": {"agree": 26, "disagree": 5, "too_close_to_tell": 5}, "mean_difference": 0.403, "mean_absolute_difference_as_percent_of_the_mean_size": 6.3, "mean_absolute_difference_in_changes_between_members_as_percent_of_their_mean_size": 51.8}, "B2GP-PLYP-D3(BJ) against ωB97M-V": {"on_each_member's_sign": {"agree": 9, "disagree": 0}, "on_each_pair's_order": {"agree": 28, "disagree": 5, "too_close_to_tell": 3}, "mean_difference": 0.286, "mean_absolute_difference_as_percent_of_the_mean_size": 4.2, "mean_absolute_difference_in_changes_between_members_as_percent_of_their_mean_size": 53.6}, "CCSD(T) against ωB97M-V": {"on_each_member's_sign": {"agree": 9, "disagree": 0}, "on_each_pair's_order": {"agree": 27, "disagree": 2, "too_close_to_tell": 7}, "mean_difference": 0.169, "mean_absolute_difference_as_percent_of_the_mean_size": 2.5, "mean_absolute_difference_in_changes_between_members_as_percent_of_their_mean_size": 31.8}}}, {"quantity": "the adiabatic ionisation energy, in eV", "methods_and_checks": ["Single points in PySCF, in a triple-zeta basis with diffuse functions (quadruple zeta for CCSD(T)), on ωB97X-D3(BJ) structures, with a shared spin–orbit shift and, unless the value is vertical, zero-point energy. A member may never have been made. Each ion has the lowest form that any start reached. Other isomers weren't searched for, and may lie lower. The check that follows covers only the members that are marked as within it. On 23 measured adiabatic ionisation energies of transition metals' compounds (small oxides, carbonyls, Cp compounds and three monofluorides), ωB97M-V is off by a mean of 0.22 eV (2.9%), which passes the limit of 5% that was set beforehand, as do its trends."], "members": [{"member": "Mo(N2)", "note": "Mo(N2) has its N2 only loosely held, 4.0 Å from Mo at the nearest, with no true bond. Mo(N2)⁺ has 1 new Mo–N contact at a bonding distance (2.25 Å). So this value isn't comparable with an intact ion's.", "ωB97M-V": 6.28, "PBE0-D3(BJ)": 6.46, "r²SCAN-D4": 6.6, "B2GP-PLYP-D3(BJ)": 6.28, "CCSD(T)": 6.44}, {"member": "W(N2)", "note": "The methods disagree on the spin of W(N2): the septet is lower in PBE0-D3(BJ) and r²SCAN-D4, by up to 0.16 eV. The relaxed W(N2) is taken as the quintet in every method. The spin–orbit shift, which is only rough for a transition metal's ions, is 0.39 eV for this value.", "ωB97M-V": 7.1, "PBE0-D3(BJ)": 6.9, "r²SCAN-D4": 6.91, "B2GP-PLYP-D3(BJ)": 6.99, "CCSD(T)": 7.02}, {"member": "Ru(N2)", "ωB97M-V": 6.81, "PBE0-D3(BJ)": 7.15, "r²SCAN-D4": 7.46, "B2GP-PLYP-D3(BJ)": 7.12, "CCSD(T)": 6.94}, {"member": "Rh(N2)", "ωB97M-V": 7.2, "PBE0-D3(BJ)": 7.37, "r²SCAN-D4": 7.57, "B2GP-PLYP-D3(BJ)": 7.41, "CCSD(T)": 7.31}, {"member": "Ir(N2)", "ωB97M-V": 8.02, "PBE0-D3(BJ)": 8.28, "r²SCAN-D4": 8.54, "B2GP-PLYP-D3(BJ)": 8.38, "CCSD(T)": 8.3}, {"member": "Ni(N2)", "note": "ωB97M-V is 0.69 eV from CCSD(T) for this value, so the main value is unsure. CCSD(T) is unsure, since its triples move it by 1.14 eV for this value.", "ωB97M-V": 6.62, "PBE0-D3(BJ)": 6.88, "r²SCAN-D4": 7.69, "B2GP-PLYP-D3(BJ)": 7.95, "CCSD(T)": 7.31}, {"member": "Cu(N2)", "note": "Cu(N2) has its N2 only loosely held, 3.3 Å from Cu at the nearest, with no true bond. Cu(N2)⁺ has 1 new Cu–N contact at a bonding distance (1.96 Å). So this value isn't comparable with an intact ion's.", "ωB97M-V": 6.69, "PBE0-D3(BJ)": 6.89, "r²SCAN-D4": 6.93, "B2GP-PLYP-D3(BJ)": 6.76, "CCSD(T)": 6.63}, {"member": "Ag(N2)", "note": "Ag(N2) has its N2 only loosely held, 3.4 Å from Ag at the nearest, with no true bond. Ag(N2)⁺ has 1 new Ag–N contact at a bonding distance (2.29 Å). So this value isn't comparable with an intact ion's.", "ωB97M-V": 6.7, "PBE0-D3(BJ)": 7.02, "r²SCAN-D4": 7.1, "B2GP-PLYP-D3(BJ)": 6.94, "CCSD(T)": 6.92}, {"member": "Au(N2)", "note": "Au(N2) has its N2 only loosely held, 3.3 Å from Au at the nearest, with no true bond. Au(N2)⁺ has 1 new Au–N contact at a bonding distance (2.11 Å). So this value isn't comparable with an intact ion's.", "ωB97M-V": 7.92, "PBE0-D3(BJ)": 8.12, "r²SCAN-D4": 8.22, "B2GP-PLYP-D3(BJ)": 8.13, "CCSD(T)": 8.11}], "agreement": {"margin": 0.05, "all methods": {"on_each_member's_sign": {"agree": 9, "disagree": 0}, "on_each_pair's_order": {"agree": 26, "disagree": 7, "too_close_to_tell": 3}}, "PBE0-D3(BJ) against ωB97M-V": {"on_each_member's_sign": {"agree": 9, "disagree": 0}, "on_each_pair's_order": {"agree": 30, "disagree": 2, "too_close_to_tell": 4}, "mean_difference": 0.192, "mean_absolute_difference_as_percent_of_the_mean_size": 3.4, "mean_absolute_difference_in_changes_between_members_as_percent_of_their_mean_size": 23.0}, "r²SCAN-D4 against ωB97M-V": {"on_each_member's_sign": {"agree": 9, "disagree": 0}, "on_each_pair's_order": {"agree": 27, "disagree": 7, "too_close_to_tell": 2}, "mean_difference": 0.409, "mean_absolute_difference_as_percent_of_the_mean_size": 6.4, "mean_absolute_difference_in_changes_between_members_as_percent_of_their_mean_size": 55.3}, "B2GP-PLYP-D3(BJ) against ωB97M-V": {"on_each_member's_sign": {"agree": 9, "disagree": 0}, "on_each_pair's_order": {"agree": 28, "disagree": 6, "too_close_to_tell": 2}, "mean_difference": 0.291, "mean_absolute_difference_as_percent_of_the_mean_size": 4.5, "mean_absolute_difference_in_changes_between_members_as_percent_of_their_mean_size": 59.9}, "CCSD(T) against ωB97M-V": {"on_each_member's_sign": {"agree": 9, "disagree": 0}, "on_each_pair's_order": {"agree": 29, "disagree": 4, "too_close_to_tell": 3}, "mean_difference": 0.182, "mean_absolute_difference_as_percent_of_the_mean_size": 3.0, "mean_absolute_difference_in_changes_between_members_as_percent_of_their_mean_size": 35.7}}}, {"quantity": "the adiabatic electron affinity, in eV", "methods_and_checks": ["Single points in PySCF, in a triple-zeta basis with diffuse functions (quadruple zeta for CCSD(T)), on ωB97X-D3(BJ) structures, with a shared spin–orbit shift and, unless the value is vertical, zero-point energy. A member may never have been made. Each ion has the lowest form that any start reached. Other isomers weren't searched for, and may lie lower. The check that follows covers only the members that are marked as within it. On 36 measured adiabatic electron affinities of transition metals' compounds (mostly oxides and carbonyls, with only two halides), ωB97M-V is off by a mean of 0.20 eV (9.8%), which passes the limit of 12% that was set beforehand, as do its trends."], "members": [{"member": "Mo(N2)", "note": "Mo(N2) has its N2 only loosely held, 4.0 Å from Mo at the nearest, with no true bond.", "ωB97M-V": 0.66, "PBE0-D3(BJ)": 0.35, "r²SCAN-D4": 0.32, "B2GP-PLYP-D3(BJ)": 0.56, "CCSD(T)": 0.72}, {"member": "W(N2)", "note": "The methods disagree on the spin of W(N2): the septet is lower in PBE0-D3(BJ) and r²SCAN-D4, by up to 0.16 eV. The relaxed W(N2) is taken as the quintet in every method. The sextet of W(N2)⁻ lies too close to its quartet to be sure of its spin. Its own record has more doubts.", "ωB97M-V": 0.78, "PBE0-D3(BJ)": 1.12, "r²SCAN-D4": 1.29, "B2GP-PLYP-D3(BJ)": 0.81, "CCSD(T)": 1.05}, {"member": "Ru(N2)", "note": "ωB97M-V is 0.47 eV from CCSD(T) for this value, so the main value is unsure. In ωB97M-V, Ru(N2)⁻ is a mixture of spins (⟨S²⟩ is 1.14, against 0.75 for a pure doublet), and no energy is corrected for that.", "ωB97M-V": 0.69, "PBE0-D3(BJ)": 0.91, "r²SCAN-D4": 1.16, "B2GP-PLYP-D3(BJ)": 0.95, "CCSD(T)": 1.16}, {"member": "Rh(N2)", "note": "ωB97M-V is 0.68 eV from CCSD(T) for this value, so the main value is unsure. CCSD(T) is unsure, since its triples move it by 0.62 eV for this value.", "ωB97M-V": 0.45, "PBE0-D3(BJ)": 0.88, "r²SCAN-D4": 1.22, "B2GP-PLYP-D3(BJ)": 1.21, "CCSD(T)": 1.13}, {"member": "Ir(N2)", "note": "ωB97M-V is 0.63 eV from CCSD(T) for this value, so the main value is unsure. The spin–orbit shift, which is only rough for a transition metal's ions, is 0.32 eV for this value. Its own record has more doubts.", "ωB97M-V": 0.75, "PBE0-D3(BJ)": 1.16, "r²SCAN-D4": 1.35, "B2GP-PLYP-D3(BJ)": 1.46, "CCSD(T)": 1.38}, {"member": "Ni(N2)", "note": "Ni(N2)⁻ has 1 stretched or broken Ni–N bond (4.74 Å). Without the long bond, its pieces are Ni (Hirshfeld charge -0.95) and N2 (Hirshfeld charge -0.05). So this value isn't comparable with an intact ion's. ωB97M-V is 0.59 eV from CCSD(T) for this value, so the main value is unsure. CCSD(T) is unsure, since its triples move it by 0.81 eV for this value. Its own record has more doubts.", "ωB97M-V": 0.86, "PBE0-D3(BJ)": 0.75, "B2GP-PLYP-D3(BJ)": -0.45}, {"member": "Cu(N2)", "note": "Cu(N2) has its N2 only loosely held, 3.3 Å from Cu at the nearest, with no true bond.", "ωB97M-V": 1.13, "PBE0-D3(BJ)": 1.1, "r²SCAN-D4": 1.26, "B2GP-PLYP-D3(BJ)": 1.08, "CCSD(T)": 1.25}, {"member": "Ag(N2)", "note": "Ag(N2) has its N2 only loosely held, 3.4 Å from Ag at the nearest, with no true bond.", "ωB97M-V": 1.12, "PBE0-D3(BJ)": 1.14, "r²SCAN-D4": 1.23, "B2GP-PLYP-D3(BJ)": 1.16, "CCSD(T)": 1.31}, {"member": "Au(N2)", "note": "Au(N2) has its N2 only loosely held, 3.3 Å from Au at the nearest, with no true bond. ωB97M-V is 0.42 eV from CCSD(T) for this value, so the main value is unsure.", "ωB97M-V": 1.9, "PBE0-D3(BJ)": 2.08, "r²SCAN-D4": 2.28, "B2GP-PLYP-D3(BJ)": 2.16, "CCSD(T)": 2.31}]}, {"quantity": "the peak of the total cross section for ionisation by electrons, in Å²", "methods_and_checks": ["The binary-encounter-Bethe (BEB) model, on PySCF's Hartree–Fock orbitals with its threshold moved to DFT's ionisation energy, or on G₀W₀'s levels from ωB97X-D3(BJ). Both have core potentials beyond Ne. On 1 measured peak cross section of a transition metal's compound, BEB on Hartree–Fock's levels is off by 0.30 Å² (2.0%), but that is too few to judge."], "members": [{"member": "Mo(N2)", "note": "Mo(N2) has its N2 only loosely held, 4.0 Å from Mo at the nearest, with no true bond.", "BEB on Hartree–Fock's levels": 8.95, "BEB on G₀W₀'s levels": 10.0}, {"member": "W(N2)", "note": "The methods disagree on the spin of W(N2): the septet is lower in PBE0-D3(BJ) and r²SCAN-D4, by up to 0.16 eV. The relaxed W(N2) is taken as the quintet in every method.", "BEB on Hartree–Fock's levels": 8.6, "BEB on G₀W₀'s levels": 10.7}, {"member": "Ru(N2)", "BEB on Hartree–Fock's levels": 10.3, "BEB on G₀W₀'s levels": 12.0}, {"member": "Rh(N2)", "note": "Hartree–Fock's electronic state is only partly like DFT's, so the sum on its levels is rougher than usual.", "BEB on Hartree–Fock's levels": 8.11, "BEB on G₀W₀'s levels": 11.3}, {"member": "Ir(N2)", "BEB on Hartree–Fock's levels": 9.03, "BEB on G₀W₀'s levels": 11.3}, {"member": "Ni(N2)", "BEB on Hartree–Fock's levels": 5.96, "BEB on G₀W₀'s levels": 8.96}, {"member": "Cu(N2)", "note": "Cu(N2) has its N2 only loosely held, 3.3 Å from Cu at the nearest, with no true bond.", "BEB on Hartree–Fock's levels": 6.26, "BEB on G₀W₀'s levels": 7.64}, {"member": "Ag(N2)", "note": "Ag(N2) has its N2 only loosely held, 3.4 Å from Ag at the nearest, with no true bond.", "BEB on Hartree–Fock's levels": 7.83, "BEB on G₀W₀'s levels": 8.97}, {"member": "Au(N2)", "note": "Au(N2) has its N2 only loosely held, 3.3 Å from Au at the nearest, with no true bond.", "BEB on Hartree–Fock's levels": 8.81, "BEB on G₀W₀'s levels": 10.0}], "agreement": {"BEB on G₀W₀'s levels against BEB on Hartree–Fock's levels": {"on_each_member's_sign": {"agree": 9, "disagree": 0}, "on_each_pair's_order": {"agree": 28, "disagree": 6, "too_close_to_tell": 2}, "mean_difference": 1.89, "mean_absolute_difference_as_percent_of_the_mean_size": 23.0, "mean_absolute_difference_in_changes_between_members_as_percent_of_their_mean_size": 59.5}}}, {"quantity": "the mean static electronic polarisability, in Å³", "methods_and_checks": ["ωB97M-V without its VV10 term, in PySCF, with all electrons in x2c-TZVPPall and diffuse functions. The polarisability is the electronic part alone, from the dipole in small static fields. The check that follows covers only the members that are marked as within it. On 16 measured polarisabilities (of hydrides, halides, three metallocenes and OsO4), ωB97M-V is off by a mean of 0.31 Å³ (3.6%), which passes the limit of 6% that was set beforehand, as do its trends."], "members": [{"member": "Mo(N2)", "note": "Mo(N2) has its N2 only loosely held, 4.0 Å from Mo at the nearest, with no true bond.", "ωB97M-V": 14.7}, {"member": "W(N2)", "note": "The methods disagree on the spin of W(N2): the septet is lower in PBE0-D3(BJ) and r²SCAN-D4, by up to 0.16 eV. The relaxed W(N2) is taken as the quintet in every method.", "ωB97M-V": 13.6}, {"member": "Ru(N2)", "ωB97M-V": 8.52}, {"member": "Rh(N2)", "ωB97M-V": 7.78}, {"member": "Ir(N2)", "ωB97M-V": 8.96}, {"member": "Ni(N2)", "ωB97M-V": 7.69}, {"member": "Cu(N2)", "note": "Cu(N2) has its N2 only loosely held, 3.3 Å from Cu at the nearest, with no true bond.", "ωB97M-V": 9.1}, {"member": "Ag(N2)", "note": "Ag(N2) has its N2 only loosely held, 3.4 Å from Ag at the nearest, with no true bond.", "ωB97M-V": 10.6}, {"member": "Au(N2)", "note": "Au(N2) has its N2 only loosely held, 3.3 Å from Au at the nearest, with no true bond.", "ωB97M-V": 7.42}]}]}